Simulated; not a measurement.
{"material": "amorphous SiO₂/largely crystalline HfO₂ with an oxide layer of 50% Dy and 50% V", "family": "dipole layers between amorphous silica and largely crystalline hafnia", "design": {"dopant": "Dy", "codopant": "V", "share": 50}, "added_cations_1e14_per_cm2": {"Dy": 3.63, "V": 3.63}, "method": "Learned potentials made this structure. NEP89 quenched the two films, and PET-MAD relaxed them, and then, with every mass set to 25 u, melted the middle of the stack at 5000 K, held it at 3200 K for 4.5 ps, cooled it to 1400 K in 9 ps and then to 100 K, and relaxed it. r²SCAN in our DFT code at 500 eV (PAW, Γ point, dipole correction) then relaxed it for up to 12 steps, towards 0.12 eV/Å. Atoms tagged 0 stayed where the potentials put them, and those tagged 2 moved as one body. The undoped stacks' and crystalline oxides' values were calculated beforehand in our DFT code, with the same PAW files. A threshold shift is the vacuum step of a blank, which is the same stack with a layer of HfO₂, less this stack's. The learned potential is poor for open 4f shells, so it melted Y in place of Dy, and only the DFT relaxation tells the two apart. There Dy is trivalent, with its 4f electrons held in the core, so their levels are left out of the gap.", "check_against_measurements": "This method missed its check: for six elements, differences between mean shifts were 0.32 V off, where 0.25 was allowed and predicting no change gives 0.44. That supports a large change's direction, and not its size. The other quantities are unchecked. Measured with Dy alone, in other stacks: about −0.25 V from a 1 nm cap, of which an unknown share reached the interface (Van Elshocht et al., Journal of Vacuum Science and Technology B 27, 209, 2009). No measured shift was compared for V.", "limits": "There is no silicon channel, gate metal or fixed charge, and the layer was put at the interface by hand. The potentials have no explicit long-range electrostatics. PET-MAD's energies favour large dipoles more than r²SCAN's do, so it probably exaggerates differences between layers. The slab's free faces can set its gap. The melt's height is fixed by an assumed volume for each oxide, which the added thickness mostly repeats.", "note": "This is one small glass. Its step scatters from glass to glass by 0.6 to 1.2 V, depending on the layer, so only the mean of many is a prediction. A state's shares are as our DFT code divides it among the atoms, and another division would give other shares.", "caution": "Some of these results are doubtful; see the notes after them.", "zero_of_the_shifts": "The blank only adds HfO₂ to HfO₂, which should shift nothing, yet its vacuum step lies 0.26 ± 0.05 V from that of the stack with no layer, for an unknown cause. So the zero of these shifts is unsure by about that much, and those from the blank were mostly more negative than the measured ones.", "threshold_shift_of_all_cells_V": {"mean": -0.297, "standard_error": 0.083, "cells": 126, "mean_from_the_stack_with_no_layer": -0.037}, "r2SCAN": {"vacuum_step_hafnia_less_silica_eV": -2.231, "slab_gap_eV": 1.476, "highest_filled_state_shares": {"O": 0.95, "Si": 0.04, "Hf": 0.0, "Dy": 0.0, "V": 0.0}, "lowest_empty_state_shares": {"O": 0.23, "Si": 0.01, "Hf": 0.01, "Dy": 0.01, "V": 0.74}, "threshold_shift_V": 0.706, "largest_force_left_eV_per_angstrom": 0.068, "dopants": {"Dy": {"effective_coordination_number": 5.35, "oxygen_bond_angstrom": 2.248, "share_of_its_oxygens_on_Si": 0.33, "share_of_its_oxygens_on_Hf": 0.38}, "V": {"effective_coordination_number": 3.82, "oxygen_bond_angstrom": 1.737, "share_of_its_oxygens_on_Si": 0.06, "share_of_its_oxygens_on_Hf": 0.5}}, "Si_O_Si_bridges": 45, "oxygens_on_one_Si": 7, "O_O_bonds": 0}, "structure_from_the_learned_potentials": {"cell_angstrom": [10.5, 10.5, 30.0], "elements": "O Si Si O O O Si O O O O Si O Si Si O Si Si O O O Si Si O O O O O O O O O Si O O O Si Si O O O Si O O O O Si O Si O Si O O O O Si O O Si Si O O Si Si O O Si O Si O O O Hf O O Hf O O Hf O O O Hf Hf Hf O O Hf O O Hf O O Hf O O O Hf O O O O O O Hf Hf O O O O O O O O O O O Hf Hf O O O O O O Hf Hf O O Hf O O Hf Hf Hf O O O O Hf O Hf Hf Hf O O O O O O Dy O V O Dy V O V Dy O O Dy O O V O O O", "tags": "110111100111101011111011101101111001010000000011000001100111110010010000122122112221122122111222111111122111211212221221112122122211222221111221111111111111111111111111", "positions_angstrom": [[1.54, 2.386, 9.403], [1.705, 8.209, 9.71], [0.545, 3.571, 9.032], [6.654, 1.787, 13.78], [10.105, 4.085, 10.275], [8.347, 2.601, 11.777], [3.816, 2.052, 11.862], [4.433, 6.752, 5.445], [5.133, 9.379, 5.941], [7.225, 8.126, 11.102], [4.846, 5.456, 9.674], [8.776, 7.669, 11.02], [9.622, 8.888, 10.379], [8.955, 9.348, 7.081], [5.69, 0.5, 13.69], [5.259, 4.156, 5.501], [9.439, 4.56, 13.671], [6.654, 9.65, 11.16], [7.777, 5.949, 16.863], [3.102, 0.578, 9.019], [8.744, 5.047, 12.269], [8.358, 6.497, 8.335], [0.622, 7.661, 12.539], [4.742, 1.842, 10.504], [2.328, 1.365, 11.534], [4.256, 7.725, 7.882], [8.879, 6.518, 9.874], [0.387, 3.89, 13.412], [6.817, 6.023, 8.259], [4.33, 1.024, 13.013], [9.489, 7.447, 12.464], [6.437, 9.933, 12.728], [4.635, 0.52, 9.478], [9.848, 2.943, 8.057], [9.446, 10.3, 8.295], [1.416, 6.667, 13.57], [4.066, 5.213, 5.879], [1.777, 0.848, 10.024], [5.896, 3.523, 7.911], [5.955, 1.586, 5.986], [10.474, 4.151, 5.768], [6.244, 3.152, 6.365], [1.408, 8.662, 8.118], [2.59, 8.597, 5.878], [10.284, 9.016, 6.156], [8.441, 7.936, 7.655], [8.609, 4.011, 10.996], [9.201, 0.948, 13.577], [6.064, 0.06, 6.599], [7.864, 3.404, 6.179], [1.165, 8.214, 6.585], [2.559, 4.74, 5.431], [1.379, 4.453, 7.934], [7.777, 0.139, 10.443], [0.015, 0.797, 10.532], [1.242, 4.994, 6.383], [0.971, 6.608, 6.414], [2.634, 6.861, 9.5], [8.168, 2.134, 13.353], [9.306, 10.389, 9.905], [5.226, 9.802, 10.413], [7.291, 4.233, 10.049], [9.262, 3.897, 6.843], [3.867, 6.323, 8.672], [1.837, 9.658, 10.403], [5.434, 0.229, 8.099], [4.122, 8.143, 6.284], [1.065, 7.428, 11.025], [6.134, 4.733, 8.972], [9.126, 5.378, 7.485], [7.634, 10.082, 6.442], [3.843, 5.244, 7.478], [3.831, 2.205, 19.181], [5.542, 7.631, 22.752], [5.541, 10.354, 22.559], [0.3, 2.165, 19.069], [9.042, 7.63, 22.751], [7.294, 5.145, 24.513], [0.277, 7.484, 19.236], [7.194, 8.976, 20.381], [9.044, 10.354, 22.559], [0.291, 2.704, 24.564], [9.042, 3.852, 24.14], [9.028, 4.765, 20.429], [7.285, 2.228, 19.184], [3.791, 5.145, 24.514], [9.04, 2.38, 22.751], [3.7, 7.502, 19.26], [3.791, 7.953, 24.566], [7.292, 2.703, 24.569], [9.004, 10.045, 20.485], [0.197, 0.975, 20.857], [7.295, 6.17, 20.811], [9.043, 9.101, 24.142], [0.292, 7.953, 24.565], [0.293, 10.396, 24.516], [0.224, 8.912, 20.724], [2.072, 4.813, 20.447], [3.784, 3.696, 20.63], [5.524, 0.886, 18.993], [7.284, 3.674, 20.671], [3.775, 8.903, 20.745], [5.008, 8.924, 18.476], [0.291, 5.146, 24.514], [2.043, 3.851, 24.14], [5.548, 10.432, 17.084], [3.71, 6.248, 20.902], [2.126, 9.826, 16.236], [7.292, 10.394, 24.516], [3.863, 0.985, 20.909], [5.317, 6.239, 18.906], [9.044, 5.105, 22.556], [0.173, 4.571, 17.018], [2.043, 10.354, 22.559], [5.543, 5.105, 22.558], [5.543, 2.38, 22.753], [5.592, 3.375, 18.85], [5.543, 3.852, 24.14], [7.292, 6.516, 23.04], [2.206, 6.306, 16.254], [9.002, 3.286, 18.881], [0.365, 6.238, 20.886], [2.043, 2.379, 22.751], [7.318, 0.987, 17.222], [3.792, 2.704, 24.566], [3.792, 1.265, 23.042], [5.569, 4.848, 20.395], [7.293, 7.953, 24.568], [2.041, 5.105, 22.557], [2.042, 9.101, 24.141], [0.377, 3.68, 20.506], [7.35, 0.995, 20.851], [0.291, 6.515, 23.039], [5.543, 9.101, 24.142], [0.291, 1.265, 23.041], [2.042, 7.631, 22.749], [3.792, 10.395, 24.517], [8.474, 3.434, 14.305], [9.178, 8.811, 18.727], [1.992, 10.058, 20.488], [2.077, 1.036, 19.182], [7.291, 1.265, 23.042], [3.792, 6.516, 23.04], [5.478, 10.025, 20.492], [3.81, 1.305, 17.106], [9.224, 6.084, 18.914], [0.844, 9.08, 13.351], [9.637, 9.858, 16.168], [7.204, 9.009, 17.088], [5.381, 10.351, 15.135], [0.662, 0.738, 12.964], [1.97, 1.458, 14.65], [9.386, 5.855, 16.602], [1.978, 8.639, 18.919], [2.295, 4.567, 13.816], [1.89, 4.837, 17.096], [10.258, 7.296, 16.962], [2.179, 1.028, 16.265], [1.083, 8.152, 15.415], [9.548, 5.735, 14.847], [2.038, 6.106, 18.816], [7.245, 7.354, 18.774], [3.545, 3.518, 12.444], [9.162, 0.761, 18.828], [8.574, 10.061, 17.36], [2.208, 3.588, 18.611], [0.824, 1.673, 17.079], [2.613, 3.836, 15.98]]}, "structure_after_r2SCAN": {"cell_angstrom": [10.5, 10.5, 30.0], "elements": "O Si Si O O O Si O O O O Si O Si Si O Si Si O O O Si Si O O O O O O O O O Si O O O Si Si O O O Si O O O O Si O Si O Si O O O O Si O O Si Si O O Si Si O O Si O Si O O O Hf O O Hf O O Hf O O O Hf Hf Hf O O Hf O O Hf O O Hf O O O Hf O O O O O O Hf Hf O O O O O O O O O O O Hf Hf O O O O O O Hf Hf O O Hf O O Hf Hf Hf O O O O Hf O Hf Hf Hf O O O O O O Dy O V O Dy V O V Dy O O Dy O O V O O O", "tags": "110111100111101011111011101101111001010000000011000001100111110010010000122122112221122122111222111111122111211212221221112122122211222221111221111111111111111111111111", "positions_angstrom": [[1.568, 2.407, 9.392], [1.704, 8.216, 9.685], [0.545, 3.571, 9.032], [6.725, 1.629, 13.864], [10.088, 4.042, 10.277], [8.284, 2.501, 11.755], [3.822, 2.021, 11.784], [4.433, 6.752, 5.445], [5.133, 9.379, 5.941], [7.136, 8.098, 10.962], [4.845, 5.446, 9.673], [8.699, 7.689, 10.987], [9.518, 9.02, 10.57], [8.955, 9.348, 7.081], [5.709, 0.41, 13.596], [5.259, 4.156, 5.501], [9.532, 4.369, 13.596], [6.588, 9.632, 11.023], [7.711, 5.634, 16.592], [3.034, 0.503, 8.969], [8.76, 4.909, 12.273], [8.358, 6.497, 8.335], [0.528, 7.467, 12.36], [4.707, 1.823, 10.405], [2.333, 1.332, 11.492], [4.256, 7.725, 7.882], [8.892, 6.555, 9.853], [0.468, 3.705, 13.32], [6.817, 6.023, 8.259], [4.393, 1.018, 12.92], [9.389, 7.319, 12.406], [6.481, 9.91, 12.597], [4.573, 0.489, 9.425], [9.848, 2.943, 8.057], [9.446, 10.3, 8.295], [1.373, 6.431, 13.29], [4.066, 5.213, 5.879], [1.746, 0.857, 9.981], [5.896, 3.523, 7.911], [5.955, 1.586, 5.986], [10.474, 4.151, 5.768], [6.244, 3.152, 6.365], [1.408, 8.662, 8.118], [2.59, 8.597, 5.878], [10.284, 9.016, 6.156], [8.441, 7.936, 7.655], [8.59, 3.914, 10.984], [9.243, 0.78, 13.449], [6.064, 0.06, 6.599], [7.864, 3.404, 6.179], [1.165, 8.214, 6.585], [2.559, 4.74, 5.431], [1.379, 4.453, 7.934], [7.654, 0.16, 10.276], [-0.022, 0.848, 10.453], [1.242, 4.994, 6.383], [0.971, 6.608, 6.414], [2.733, 6.938, 9.597], [8.212, 1.98, 13.33], [9.233, 10.442, 9.883], [5.115, 9.762, 10.375], [7.287, 4.215, 10.049], [9.262, 3.897, 6.843], [3.867, 6.323, 8.672], [1.753, 9.65, 10.451], [5.434, 0.229, 8.099], [4.122, 8.143, 6.284], [0.85, 7.364, 10.804], [6.134, 4.733, 8.972], [9.126, 5.378, 7.485], [7.634, 10.082, 6.442], [3.843, 5.244, 7.478], [3.703, 1.716, 18.945], [5.41, 7.104, 22.498], [5.408, 9.827, 22.304], [0.167, 1.679, 18.796], [8.909, 7.103, 22.496], [7.161, 4.618, 24.259], [0.158, 7.014, 19.016], [7.055, 8.487, 20.138], [8.912, 9.827, 22.305], [0.158, 2.177, 24.309], [8.909, 3.325, 23.886], [8.9, 4.265, 20.168], [7.152, 1.743, 18.938], [3.658, 4.618, 24.259], [8.907, 1.853, 22.496], [3.578, 7.01, 19.021], [3.658, 7.426, 24.311], [7.159, 2.176, 24.315], [8.87, 9.561, 20.238], [0.069, 0.479, 20.605], [7.169, 5.674, 20.548], [8.91, 8.574, 23.888], [0.16, 7.426, 24.311], [0.16, 9.868, 24.262], [0.084, 8.428, 20.491], [1.946, 4.321, 20.188], [3.656, 3.197, 20.395], [5.403, 0.405, 18.768], [7.152, 3.182, 20.425], [3.65, 8.39, 20.52], [4.884, 8.432, 18.249], [0.158, 4.618, 24.259], [1.91, 3.324, 23.886], [5.44, 9.984, 16.862], [3.58, 5.744, 20.651], [2.052, 9.335, 16.081], [7.159, 9.867, 24.262], [3.72, 0.467, 20.658], [5.187, 5.741, 18.657], [8.911, 4.578, 22.302], [0.052, 4.116, 16.807], [1.91, 9.826, 22.304], [5.41, 4.578, 22.303], [5.41, 1.853, 22.499], [5.46, 2.891, 18.605], [5.41, 3.324, 23.886], [7.159, 5.989, 22.786], [2.113, 5.787, 15.907], [8.863, 2.802, 18.634], [0.238, 5.73, 20.634], [1.91, 1.852, 22.497], [7.2, 0.53, 16.996], [3.659, 2.177, 24.312], [3.659, 0.738, 22.787], [5.438, 4.35, 20.14], [7.16, 7.426, 24.313], [1.908, 4.578, 22.303], [1.91, 8.574, 23.887], [0.253, 3.188, 20.239], [7.234, 0.504, 20.602], [0.158, 5.988, 22.785], [5.41, 8.574, 23.888], [0.158, 0.738, 22.786], [1.909, 7.104, 22.495], [3.659, 9.868, 24.263], [8.586, 3.259, 14.291], [9.018, 8.338, 18.491], [1.863, 9.57, 20.238], [1.946, 0.548, 18.932], [7.158, 0.738, 22.788], [3.659, 5.989, 22.785], [5.334, 9.516, 20.239], [3.703, 0.864, 16.911], [9.09, 5.603, 18.655], [0.803, 8.813, 13.255], [9.51, 9.374, 15.949], [7.06, 8.558, 16.845], [5.306, 10.091, 14.927], [0.661, 0.407, 12.752], [1.963, 0.953, 14.488], [9.335, 5.493, 16.477], [1.856, 8.15, 18.707], [2.349, 4.474, 13.74], [1.776, 4.349, 16.86], [10.262, 6.894, 16.88], [2.084, 0.542, 16.089], [0.976, 7.7, 15.212], [9.667, 5.578, 14.742], [1.933, 5.624, 18.548], [7.093, 6.887, 18.524], [3.614, 3.49, 12.357], [9.042, 0.277, 18.576], [8.445, 9.588, 17.133], [2.093, 3.11, 18.369], [0.681, 1.204, 16.837], [2.477, 3.33, 15.774]]}, "notes_on_the_results": {"known_limit": "Where our DFT code holds a lanthanide's 4f shell in the core, it uses pslibrary's PAW files with an added f projector. That projector was set by agreement with VASP, so a repeat in VASP isn't wholly independent. "}, "run_times": ["melt and quench of 2 cells with the learned potential PET-MAD, 64 runs (168 atoms): 2,543 to 5,725 s each on 4 vCPUs (AMD EPYC, Intel Xeon).", "r²SCAN relaxation in our DFT code, 128 runs (168 atoms): 115 to 1,198 s each on 16 vCPUs (AMD EPYC, Intel Xeon).", "HSE06 single point in our DFT code, 4 runs (168 atoms): 693 to 1,513 s each on 16 vCPUs (AMD EPYC, Intel Xeon)."]}